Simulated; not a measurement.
{"material": "amorphous Si₆₃La₃₇ oxynitride with 30% N", "nominal_atomic_percent": {"La": 14.35, "N": 18.36, "O": 42.85, "Si": 24.44}, "how_its_cells_were_made": "The learned potential PET-MAD-S 1.6 cooled 6 melts of about 98 atoms (starting temperature 3900 to 4100 K) at 86 to 91 K/ps, with its pressure corrected to DFT's, to 45% of their starting temperature, and then to 300 K in a few ps. VASP, in r²SCAN+rVV10 without spin, then relaxed each glass's atoms and volume at 0 K. Springs kept the hot anions from pairing. So fast a quench leaves more disorder than a real glass has, and the composition may really crystallise or unmix.", "cell": "Number 3 of 6. One cell's values scatter about the glass's.", "atoms_in_the_cell": {"La": 14, "N": 18, "O": 42, "Si": 24}, "structure": {"method": "A learned potential's quench, last relaxed in r²SCAN+rVV10 by our DFT code.", "cubic_cell_side_angstrom": 11.064, "positions_angstrom": {"La": [[1.68, 9.97, 3.0], [1.52, 9.49, 8.04], [3.98, 2.57, 10.6], [5.18, 6.69, 3.11], [5.12, 9.29, 8.15], [1.99, 6.47, 5.31], [10.19, 4.0, 7.06], [2.76, 7.31, 0.06], [0.86, 4.45, 1.0], [8.86, 4.0, 3.68], [8.56, 3.49, 10.44], [9.84, 7.41, 10.57], [6.66, 10.94, 4.57], [6.48, 10.19, 0.74]], "N": [[8.56, 0.62, 6.15], [1.91, 2.22, 9.16], [7.48, 9.45, 7.74], [3.13, 9.37, 9.78], [10.75, 10.87, 1.85], [8.13, 9.85, 2.76], [10.58, 2.4, 5.07], [6.05, 0.37, 7.08], [0.65, 7.14, 1.04], [3.4, 1.05, 6.91], [0.08, 7.95, 3.73], [10.87, 0.2, 10.04], [2.04, 1.2, 4.31], [3.55, 8.55, 6.7], [7.53, 4.49, 8.11], [5.32, 3.5, 6.54], [10.4, 5.26, 2.59], [9.2, 8.29, 5.88]], "O": [[0.91, 7.4, 9.25], [1.66, 3.04, 6.4], [5.37, 2.31, 8.55], [1.68, 3.87, 3.94], [7.07, 6.71, 6.43], [6.53, 4.82, 4.29], [4.52, 0.28, 10.94], [3.03, 5.58, 2.57], [9.24, 5.56, 5.5], [0.91, 5.45, 7.47], [7.54, 5.58, 10.79], [9.24, 7.55, 1.79], [8.36, 0.55, 8.92], [0.79, 8.47, 6.13], [10.16, 2.59, 8.86], [7.79, 7.18, 3.86], [6.14, 1.01, 2.39], [1.97, 0.3, 0.59], [0.68, 0.85, 7.53], [8.64, 9.6, 10.68], [8.79, 7.04, 8.25], [3.21, 7.99, 4.0], [4.92, 1.46, 5.08], [0.0, 2.29, 0.57], [2.15, 5.22, 10.01], [4.24, 5.71, 5.26], [6.62, 8.05, 1.72], [9.99, 9.37, 8.45], [10.66, 10.47, 4.84], [5.61, 8.71, 4.68], [8.31, 0.86, 1.08], [6.42, 2.3, 0.01], [8.96, 1.07, 3.59], [3.67, 10.36, 4.62], [2.93, 3.19, 1.6], [4.35, 3.59, 3.85], [3.46, 9.41, 1.39], [6.24, 6.87, 8.94], [7.84, 3.3, 1.79], [4.98, 6.36, 0.34], [10.6, 5.18, 9.77], [5.28, 4.59, 9.48]], "Si": [[2.06, 1.87, 7.5], [4.05, 8.83, 5.14], [0.32, 1.54, 9.07], [9.17, 0.04, 2.3], [3.23, 10.37, 0.06], [9.38, 10.52, 9.59], [7.05, 1.95, 1.45], [5.06, 1.74, 6.88], [10.64, 8.79, 5.09], [8.32, 6.89, 5.37], [0.94, 5.76, 9.06], [3.41, 0.82, 5.16], [7.66, 0.07, 7.46], [1.19, 2.54, 4.84], [5.17, 4.38, 5.07], [6.02, 5.87, 10.3], [7.39, 6.18, 7.94], [9.79, 0.86, 5.07], [8.0, 8.21, 2.57], [5.93, 3.82, 8.12], [8.84, 8.58, 7.52], [10.73, 6.93, 2.42], [0.32, 0.69, 0.58], [3.07, 4.01, 2.99]]}}, "density": {"method": "The volume that VASP's r²SCAN+rVV10 gave after the learned potential's quench.", "known_error": "It was 4% from the measured density (root mean square) in 45 oxide glasses and dense films.", "g_per_cm3": 4.34}, "thermal_conductivity": {"method": "Calculated by the harmonic theory of Allen and Feldman, in r²SCAN+rVV10 without spin, by our plane-wave PAW DFT code. That relaxed the cell's atoms again at its volume, to 0.003 eV/Å, and found its force constants by perturbation theory, at 500 eV and Γ. They were interpolated to 4×4×4 wavevectors, with the long-ranged forces of the Born charges. A mode's diffusivity sums its couplings to the others by the heat flux, and we gave that sum's delta function a Gaussian's standard deviation of 1.4 meV, which is four spacings of the lower half of the modes. The modes have Bose–Einstein statistics, and the structure is frozen at every temperature. Anharmonicity, the long free paths of sound waves, any electrons' heat and a film's interfaces are left out.", "known_error": "It usually reads low, and it failed its check on films. For about 55 bulk oxide glasses at room temperature, it gave a median 0.8 of the measured value, and 0.65 to 1.1 for eight in ten. About a quarter of those were measured as diffusivities, which we multiplied by our own heat capacities. For 19 oxide and nitride films the median was 0.8 too, but that range was 0.5 to 1.6, and it predicted the changes between one laboratory's films no better than assuming none. In–Zn and In–Ga–Zn oxides read 0.45 to 0.75, and no oxide of Hf or Zr could be checked. Other temperatures are nearly unchecked, and the cold values can be much lower still, as Si₃N₄'s was at 100 K.", "at_300_k_w_per_m_k": 0.644, "along_x_y_and_z_at_300_k_w_per_m_k": [0.66, 0.597, 0.675], "by_temperature_w_per_m_k": {"100 K": 0.336, "150 K": 0.453, "200 K": 0.536, "250 K": 0.598, "300 K": 0.644, "400 K": 0.707, "500 K": 0.745, "600 K": 0.77}}, "dielectric_response": {"method": "Perturbation theory in r²SCAN+rVV10 by our DFT code, on a shifted 2×2×2 mesh, with the ions' part from the harmonic modes at Γ. One soft mode can dominate that part in a cell.", "known_error": "These weren't themselves checked against measurements. In 356 oxide cells both constants were a median 2% above those of a method in VASP, whose static constant erred by about 25% against measured oxides. That one was 1.6 to 1.8 times too high for five of nine films with much La or Zr, and only 0.4 to 0.6 of the four highest measured constants, those of Nb₂O₅, SrTa₂O₆, LaLuO₃ and a bismuth borate.", "electronic_dielectric_constant": 3.64, "static_dielectric_constant": 13.4, "mean_born_charges_e": {"La": 3.98, "N": -2.45, "O": -2.09, "Si": 3.17}}, "run_times": ["r²SCAN+rVV10 relaxation, perturbation theory with a field and Allen–Feldman sums in our DFT code (98 atoms): 415 s on 16 vCPUs (AMD EPYC)."]}